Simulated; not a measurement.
{"formula": "BiSiTe3", "space_group": "P-31m", "property": "point defect", "of": {"defect": "Sb on Te's site"}, "method": {"name": "r²SCAN+rVV10 supercell at one k-point, searched from several starting structures in PBEsol, corrected for its size, and set against HSE06's band edges", "program": "VASP 6.6.1, with our DFT code for the band edges and the permittivity, and pydefect 0.10.1 for the correction", "known_error": "Twenty-four acceptors' levels were 0.26 eV from measured ones on average, and mostly too deep; formation energies were 0.5 eV off for Schottky and Frenkel pairs, nearly all in halides, and a like calculation of neutral oxygen vacancies was 0.8 eV off."}, "notes": ["Charges from +1 to −1 were calculated, in a supercell of 50 atoms whose images lie 10.3 Å apart. There, at one mean-value k-point, away from Γ, VASP relaxed nine defect structures with PBEsol, and then, with r²SCAN+rVV10, the best at each charge that the defect held. A relaxation stops, often at its first step in the second functional, once it is predicted to gain under 4 meV more in the first or 8 meV in the second, and that gain is counted. One that runs out of steps may have up to 50 meV left. The size correction (after Kumagai and Oba) uses a static permittivity of 10 to 34 by axis.", "Only the nearest neighbours are listed, so longer bonds may be left out.", "The remaining notes are on the crystal's structure and ground state.", "The ground state's two gaps alone don't show whether spin–orbit coupling has inverted the bands.", "Without spin–orbit coupling, the gap in r²SCAN+rVV10 of a compound of Pb, Bi or Po can be far wider than the real one, as it is in PbTe and Bi₂Te₃.", "With spin–orbit coupling a gap in r²SCAN+rVV10 is usually too narrow, unless the bands are inverted, so it needn't be nearer the real one than the gap without."], "caution": "Some of these results are doubtful; see the notes after them.", "values": {"host_band_gap_eV": 1.18, "stable_charges": [-1], "further_charges_may_be_stable": true, "transition_levels": [], "formation_energy_with_fermi_level_at_valence_band_top_eV": {"-1": 0.95}, "formation_energy_with_fermi_level_in_mid_gap_eV": 0.36, "growth_for_these_energies": {"favours_the_defect": "most", "chemical_potentials_from_elements_at_0_K_eV": {"Sb": 0.0, "Te": -0.29}, "in_equilibrium_with": ["elemental Sb", "elemental Si", "solid Bi₂Te₃ from the Materials Project"]}}, "structure": {"cell": {"a": 7.294, "c": 7.306}, "sites": [["Bi", "2c", "1/3", "2/3", 0], ["Si", "2e", 0, 0, 0.1584], ["Te", "6k", 0.3265, 0, 0.2725]], "relaxed_in": "r²SCAN+rVV10", "starting_structure": "a calculated one, made by putting other elements into a structure from the Materials Project or the Crystallography Open Database and relaxing it with the learned potential PET-OMat"}, "ground_state": {"method": "r²SCAN+rVV10", "program": "our DFT code", "energy_above_hull_meV_per_atom": 0, "magnetic_order": "none"}, "notes_on_the_results": {"notes": ["Aligned by the mean electrostatic potential, HSE06's valence-band top lies 0.16 eV below r²SCAN+rVV10's, and its conduction-band bottom 0.08 eV above r²SCAN+rVV10's, whose gap is 0.94 eV with the supercell's settings. These values leave out spin–orbit coupling, which narrows the ground state's gap by 0.71 eV. Unless it is said below, a deep level stays put while those edges move, so its depth changes by that edge's shift.", "At a charge of −1, it has 1 Si at 2.56 Å and 2 Bi at 3.03 Å, where Te had 1 Si at 2.52 Å and 2 Bi at 3.16 Å. At a charge of +1, it has 1 Si at 2.61 Å, 1 Te at 3.02 Å and 1 Bi at 3.17 Å, where Te had 1 Si at 2.52 Å and 1 Bi at 3.16 Å, and lies 0.6 Å off the site.", "The energy at a charge of +1 turns on whether one of its orbitals shifts with a band edge from r²SCAN to HSE06, so neither that nor its levels are settled. Whether a charge more positive than −1 is stable isn't known, since that turns on an energy that this method can't give.", "These numbers aren't settled, and are only for information. With the Fermi level at the valence-band top, the formation energy came out at 0.88 eV at a charge of +1. Counted from the valence-band top, the runs put the level (+1/−1) at 0.04 eV.", "With the Fermi level less than 0.23 eV below the conduction-band bottom its energy is below zero, so it would form until it had pushed the Fermi level back."]}, "run_times": {"this_property": ["Our DFT code, r²SCAN single point, 2 runs (10 atoms): 8 s (4×4×4 k-mesh) and 16 s (5×5×5 k-mesh) on 4 vCPUs (Intel Xeon).", "Our DFT code, r²SCAN single point with band energies, 3 runs (10 atoms, 4×4×4 k-mesh): from 8 s (bands at 10 k-points) to 12 s (bands at 34 k-points) on 4 vCPUs, summing to 29 s.", "Our DFT code, HSE06 single point with band energies (10 atoms, 4×4×4 k-mesh, bands at 2 k-points): 2.0 min on 16 vCPUs (Intel Xeon).", "Our DFT code, r²SCAN DFPT Γ-point phonons, permittivity and Born charges with their ground state (10 atoms, 81 k-points, 375-point k-mesh for the density and further k-points of its own for the field's response): 5.4 min on 4 vCPUs (AMD EPYC).", "pydefect, finite-size charge corrections, 9 runs: 2 to 3 s each on 4 vCPUs, summing to 26 s.", "Its runs, timed or not, include those on the perfect crystal, and any on an element, but not those behind its hull of competing phases."]}}